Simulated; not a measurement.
{"formula": "YOF", "space_group": "Pnma", "property": "point defect", "of": {"defect": "interstitial O"}, "method": {"name": "HSE06 supercell at one k-point, with the atoms held where r²SCAN left them after a search in PBEsol, and corrected for its size", "program": "VASP 6.6.1, with our DFT code for the band gap and the permittivities, and pydefect 0.10.1 for the correction"}, "notes": ["Charges from +2 to −2 were calculated, in a supercell of 96 atoms whose images lie 11.0 Å apart. There, at one mean-value k-point, away from Γ, VASP relaxed 22 defect structures with PBEsol, and then, with r²SCAN, the best at each charge that the defect held. A relaxation stops, often at its first step in the second functional, once it is predicted to gain under 4 meV more in the first or 8 meV in the second, and that gain is counted. One that runs out of steps may have up to 50 meV left. The size correction (after Kumagai and Oba) uses a static permittivity of 8.4 to 13.8 by axis.", "The remaining notes are on the crystal's structure and ground state.", "The gap in r²SCAN is typically 20 to 30% too narrow, by our tests."], "caution": "Some of these results are doubtful; see the notes after them.", "values": {"host_band_gap_eV": 6.66, "stable_charges": [2, 0, -2], "transition_levels": [{"charges": "+2/0", "above_valence_band_eV": 0.95, "below_conduction_band_eV": 5.71}, {"charges": "0/-2", "above_valence_band_eV": 2.09, "below_conduction_band_eV": 4.57}]}, "structure": {"cell": {"a": 10.961, "b": 3.697, "c": 4.064}, "sites": [["Y", "4c", 0.1014, 0.25, 0.2467], ["O", "4c", 0.0165, 0.25, 0.7449], ["F", "4c", 0.2736, 0.25, 0.5884]], "relaxed_in": "r²SCAN", "starting_structure": "a calculated one from the Alexandria database"}, "ground_state": {"method": "r²SCAN", "program": "our DFT code", "energy_above_hull_meV_per_atom": 19, "magnetic_order": "none"}, "notes_on_the_results": {"notes": ["VASP then ran HSE06 on five of the defect's structures and on the perfect cell, with the atoms held. Those are the states that were stable in r²SCAN or might become so, and the hybrid hasn't tested any other charge. The valence-band top is the perfect cell's highest level, moved by r²SCAN's step from its k-point to the true top, and the gap of 6.7 eV is HSE06's by our DFT code.", "As the Fermi level rises through the gap, the defect's charge goes from +2 to 0, then −2. (+2/0) lies 0.95 eV above the valence-band top and 5.71 eV below the conduction-band bottom. It takes more than one electron at once (negative U), and there the charge +1 lies 0.13 eV higher. (0/−2) lies 2.09 eV above the valence-band top and 4.57 eV below the conduction-band bottom. It takes more than one electron at once (negative U), and there the charge −1 lies 0.30 eV higher.", "Counting from the valence-band top, the study from r²SCAN's energies, in the same gap, has (+2/+1) at 0.85 eV; (+1/0) at 0.96 eV; (0/−2) at 1.94 eV.", "At a charge of −2, it has 4 Y at 2.28 to 2.51 Å, 3 F at 2.66 to 2.73 Å and 1 O at 2.75 Å, and one F atom has moved 2.2 Å away from it. At a charge of 0, it has 1 O at 1.46 Å. At a charge of +2, it has 2 O at 1.44 to 1.48 Å.", "At a charge of +2, HSE06 leaves a force of 0.9 eV/Å, net of any in the perfect cell, on an atom, so that state might gain up to some tenths of an eV by relaxing.", "Only its likeliest places were calculated, so a lower one may have been missed. At a charge of −2 it has pushed one F so far that it may have taken that atom's site, and left that atom as the interstitial. The two may then cost less apart. Only the nearest neighbours are listed, so longer bonds may be left out.", "HSE06 often makes so wide a gap too narrow, by a few tenths of an eV or, in the widest, by over 2 eV, so levels may lie further from one edge or both than is given, and one just inside the true gap may be missed.", "The remaining notes are on the crystal's structure and ground state.", "The crystal lies 19 meV per atom above another structure of this formula, a measured one (COD 2106385) in space group R-3m."], "on_the_method": {"known_error": "This sort of defect wasn't checked systematically, but donors' levels deeper than 0.1 eV were 0.3 eV from measured ones on average, and anion vacancies' 0.5 eV."}}, "run_times": {"this_property": ["Our DFT code, r²SCAN single point (12 atoms, 60 k-points): 7 s on 4 vCPUs (AMD EPYC).", "Our DFT code, HSE06 single point (12 atoms, 36 k-points): 25 s on 16 vCPUs (AMD EPYC).", "Our DFT code, r²SCAN single point with band energies (12 atoms, 120 k-points, bands at 4 k-points): 13 s on 4 vCPUs (AMD EPYC).", "Our DFT code, r²SCAN DFPT Γ-point phonons, permittivity and Born charges with their ground state (12 atoms, 60 k-points, further k-points of its own for the field's response): 19 s on 16 vCPUs (AMD EPYC).", "pydefect, finite-size charge corrections, 22 runs: 2 to 3 s each on 4 vCPUs, summing to 48 s.", "Its runs, timed or not, include those on the perfect crystal, and the semilocal search for the defect's structures."]}}